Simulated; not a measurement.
{"formula": "BeAs2", "space_group": "C2/c", "property": "barrier to an atom's migration", "of": {"atom": "Be", "mechanism": "vacancy", "path": "the easiest"}, "method": {"name": "HSE06 in a supercell, on paths from nudged elastic bands in the learned potential PET-MAD", "program": "The DFT code, with UPET 0.3.1 and ASE 3.30 for the paths", "known_error": "In our tests on 21 barriers of charged defects in insulators, nearly all of them vacancies, HSE06 missed the measured one by 0.16 eV on average and was too low in 17, where r²SCAN missed by 0.13 eV; none of those defects was neutral."}, "notes": ["The barrier is the least energy, above the lowest form of one isolated vacancy, at which the hops that were found join into an endless path. The energy to make the vacancy, its binding to other defects, and zero-point motion are left out.", "The potential's own figures come from structures that the learned potential PET-MAD relaxed and DFT didn't. The potential was trained on r²SCAN.", "HSE06 samples the supercell's whole zone with a mesh of 6 k-points.", "For such a defect a potential can be much farther from DFT than for a simple ion in a salt.", "An element's sites are numbered in the order in which the structure lists them.", "The search follows a limited number of forms and hops, and can miss a lower path.", "Fixed settings of the search for hops, unless a run says otherwise: BFGS relaxes the defect's forms to 0.015 eV/Å or for 150 steps, whichever comes first. Each hop is first relaxed halfway along, in up to 5 of the roomiest ways past the atoms in between. Only hops that may bear on a barrier, and a few more, get a band, by one of those ways. Another way gets one only if its middle lies below that band's top, so a lower way can be missed. A band starts with 5 to 9 images between its ends, and has springs of 1 eV/Å² and the improved tangent. FIRE moves it to 0.3 eV/Å or for 25 steps, and then, with its top image climbing and looser limits for the others, to 0.04 eV/Å or for 80 steps. A band that passes a resting place is split there. A top image that hasn't settled is then moved on its own, by BFGS. A hop is given up if its ends relax to other places, if over 0.12 eV/Å is left on its top image, or if an atom jumps over 2.2 Å between images. In a larger cell BFGS relaxes each form and saddle to 0.01 eV/Å or for 110 steps, with a saddle kept from moving along its unstable mode, or along its band if none is found. It counts as lost there if its fastest atom's distance to one of its 4 nearest neighbours changes by over 0.3 Å. Any band still running 120 minutes into the search is stopped, and so is any relaxation at 180 minutes.", "Fixed settings of the denser bands in PET-MAD: up to 12 hops that still have no saddle, and may decide the easiest path or the barrier that was asked for, get such bands from two starts, and keep the lower. Those have 7 to 35 images between their ends, whatever number the run has set, and springs of 5 eV/Å². FIRE moves them whole for up to 250 steps, and only then do their top images climb, by BFGS. They are given up 220 minutes into the search, and in this potential the search's other two limits on time are 180 minutes longer than usual.", "Fixed settings of DFT's correction of a hop: it takes up to 10 quasi-Newton steps, which start from the potential's force constants and move no atom over 0.2 Å. They end once the next is predicted to change the energy by under 0.02 eV, or 0.06 after the last that is allowed, and that change is added. A saddle whose first forces reach 0.15 eV/Å (rms) is also tested by a step off it, if any step is left. HSE06 takes its own such steps after the semilocal functional's, from that one's geometry and force constants wherever it has settled the cell."], "structure": {"cell": {"a": 10.694, "b": 10.692, "c": 8.369, "beta": 108.61}, "sites": [["Be", "8f", 0.0826, 0.1862, 0.0755], ["Be", "8f", 0.17, 0.4389, 0.4242], ["As", "4e", 0, 0.0746, 0.25], ["As", "4e", 0, 0.5503, 0.25], ["As", "8f", 0.0798, 0.3125, 0.5705], ["As", "8f", 0.1691, 0.0627, 0.9273], ["As", "8f", 0.2381, 0.3122, 0.2504]], "relaxed_in": "r²SCAN", "starting_structure": "a guess, made by putting other elements into another crystal's structure, and relaxing or resizing it with learned potentials"}, "values": {"barrier_eV": 1.79, "path_crosses_the_crystal": "along ⟨110⟩, or along a like direction in a separate row", "hops_calculated_in_DFT": [{"between": "Be1 and Be2", "length_Å": 3.74, "direction": "along ⟨110⟩", "saddle_above_the_lowest_form_eV": 1.17}, {"between": "Be1 and Be2", "length_Å": 3.82, "direction": "along ⟨110⟩", "saddle_above_the_lowest_form_eV": 1.79}, {"between": "Be1 and Be1", "length_Å": 3.87, "direction": "along [1 0 −2]", "saddle_above_the_lowest_form_eV": 2.09}, {"between": "Be1 and Be2", "length_Å": 3.87, "saddle_above_the_lowest_form_eV": 2.22}, {"between": "Be1 and Be2", "length_Å": 4.39, "saddle_above_the_lowest_form_eV": 2.23}, {"between": "Be2 and Be2", "length_Å": 3.87, "direction": "along [101]", "saddle_above_the_lowest_form_eV": 2.26}, {"between": "Be2 and Be2", "length_Å": 4.38, "direction": "in the bc plane", "saddle_above_the_lowest_form_eV": 2.56}, {"between": "Be1 and Be1", "length_Å": 5.16, "direction": "in the ac plane", "saddle_above_the_lowest_form_eV": 2.58}, {"between": "Be1 and Be1", "length_Å": 4.38, "saddle_above_the_lowest_form_eV": 2.62}], "energy_above_the_lowest_form_eV": {"Be1": 0.0, "Be2": 0.17}, "neighbours_of_the_moving_atom": {"at_the_limiting_saddle": "5 As at 2.24 to 2.62 Å and 2 Be at 2.74 to 2.81 Å", "nearest_other_atom_there": "As at 3.10 Å", "nearest_As_there_had_they_not_moved": "2.01 to 2.69 Å", "nearest_As_when_it_is_on_its_lattice_site": "4 at 2.21 to 2.27 Å"}, "by_the_learned_potential_alone": {"barrier_without_size_correction_eV": 2.28, "energies_along_the_limiting_hop_without_size_correction_eV": [0.0, 0.45, 1.32, 1.98, 2.28, 2.07, 1.62, 0.64, 0.06], "limiting_hop_bows_by_Å": 0.9}}, "ground_state": {"method": "r²SCAN", "program": "dft", "energy_above_hull_meV_per_atom": 0, "magnetic_order": "none"}, "notes_on_the_results": {"notes": ["The supercell has 48 atoms and repeats every 9.9 Å, with the crystal's lattice held. The supercell is neutral, but its vacancy may pass charge to the crystal's bands, and a real one may be charged. The lattice is r²SCAN's, and HSE06's own could give another barrier.", "As the potential relaxes it in this supercell, without DFT, the vacancy is lowest at Be1. It is 0.08 eV higher at Be2.", "The barrier isn't corrected for the strain between the defect and its periodic copies, which is often worth 0.1 eV. The potential's correction, from a cell of 288 atoms (16.7 Å), wasn't applied, since the potential misses HSE06's energy for a form or saddle here by over 0.2 eV. With the larger cell's energies, the potential's own barrier would go from 2.28 to 2.22 eV. No elastic band was run there, and its forms and saddles were only relaxed again, so one of them may have turned into another.", "For comparison, r²SCAN by the DFT code puts the limiting saddle 1.98 eV above the same form of the vacancy, in the same supercell, where HSE06 has 1.79.", "With the vacancy at rest the supercell has an empty level that doesn't lie clearly above the crystal's valence band, so the vacancy itself may be charged. A band's carriers are described poorly by so few k-points, which can shift the barrier.", "The supercell's net moment is 0.7 μB with the vacancy at rest, and 0.0 at the saddle. Each was started from one pattern of spins, and other states of the spins or orbitals, which weren't searched, could shift the barrier.", "On the vacancy as r²SCAN had relaxed it, HSE06 found forces of 0.06 eV/Å (rms), for which the change from relaxing, under 0.02 eV, was only estimated. On the saddle as r²SCAN had relaxed it, HSE06 found forces of 0.12 eV/Å (rms), and took 2 steps, which moved atoms by up to 0.07 Å.", "Of 18 candidate hops, the potential has a finished band for each. With no correction for the cell's size, it has the limiting hop's top at 2.28 eV. The lowest hops that this calculation left to the potential are one from Be1 to Be1, of 4.38 Å, with its top at 2.56 eV; one from Be1 to Be2, of 4.39 Å, at 2.76 eV; another from Be1 to Be2, of 4.39 Å, at 2.76 eV.", "HSE06's barrier was sought only for the easiest path. In the semilocal functional, the easiest path takes 1.92 eV, and joining hops into one network in all three directions takes 2.20 eV, by a calculation that rests partly on structures which only the potential relaxed.", "In the supercell the potential has 2.28 eV for the saddle that limits its own easiest path, and on the same structures, with no atom moved, a second potential, PET-OMat, has 2.08 eV.", "The remaining notes are on the crystal's structure and ground state.", "At its size, the gap in r²SCAN is typically 20 to 40% too narrow, by our tests, and can be under half the real one."]}, "run_times": {"this_property": ["HSE06 single point, 18 runs: from 22 s (24 atoms, 12 k-points) to 7.0 min (47 atoms, 6 k-points, spin-polarised) on 16 vCPUs (AMD EPYC), summing to 56 min.", "r²SCAN single point (24 atoms, 12 k-points): 12 s on 4 vCPUs (AMD EPYC).", "r²SCAN single point, 26 runs (47 atoms, 6 k-points, spin-polarised): 16 to 46 s each on 16 vCPUs, summing to 11 min.", "The learned potential PET-MAD, relaxations and nudged elastic bands for a vacancy's hops, then single points of the smaller cell in PET-OMat (47 atoms, at least 18 paths, minima and saddles relaxed again with 287 atoms): 7.1 min on 16 vCPUs (Intel Xeon).", "The learned potential PET-MAD, finite-difference Hessian to precondition DFT's steps, 11 runs (47 atoms): 24 to 52 s each on 4 vCPUs, summing to 6.5 min.", "Together these used 20 vCPU-hours."]}}